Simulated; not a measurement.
{"formula": "MgH2Se2O8", "space_group": "P2_1/c", "property": "surface energy and band edges", "of": {"face": "(0 0 1)", "termination": "O, with H at 0.35 Å, O (out of SeO) at 0.91 Å, Se (out of SeO) at 1.37 Å, O at 1.56 Å and O at 2.66 Å beneath it as cut"}, "method": {"name": "r²SCAN on a slab, with HSE06 for the band edges that are marked so", "program": "dft", "known_error": "In our tests on ten faces, ionisation energies were on average 0.4 eV off in HSE06 and 0.8 in r²SCAN, and up to 1.1 and 1.7 too low (MgO), and seven faces' affinities 0.3 and 0.4 eV off on average, and up to 0.9 and 1.2; the surface energy is untested."}, "notes": ["The band edges are the crystal's own, and leave out the face's states in the gap.", "The cut isn't flat, but goes round some atoms.", "The slab is bare and stoichiometric. A learned potential (PET-OMat) chose its cut and starting positions, from which r²SCAN relaxed it, with its middle held. A reconstruction may have been missed.", "The remaining notes are on the crystal's structure and ground state.", "The gap in r²SCAN is typically 20 to 30% too narrow, by our tests."], "caution": "Some of these results are doubtful; see the notes after them.", "values": {"surface_energy_J_per_m2": 0.37, "ionisation_energy_eV": 8.64, "electron_affinity_eV": 4.23, "ionisation_energy_hse06_eV": 9.56, "electron_affinity_hse06_eV": 3.8, "gap_at_face_eV": 3.8, "filled_surface_states_above_valence_top_eV": 0.61, "tensile_surface_stress_averaged_over_directions_N_per_m": 0.1, "outer_atoms_move_out_from_slab_middle_A": {"O": -0.14}}, "structure": {"cell": {"a": 5.096, "b": 8.629, "c": 8.284, "beta": 118.62}, "sites": [["Mg", "2a", 0, 0, 0], ["H", "4e", 0.4318, 0.0111, 0.6408], ["Se", "4e", 0.3322, 0.6819, 0.2806], ["O", "4e", 0.0505, 0.6295, 0.3068], ["O", "4e", 0.3067, 0.6366, 0.7183], ["O", "4e", 0.3118, 0.5856, 0.0928], ["O", "4e", 0.3458, 0.1468, 0.0419]], "relaxed_in": "r²SCAN", "starting_structure": "a measured one from the Crystallography Open Database", "slab": {"atoms": 78, "thickness_A": 21.8, "surface_cell": {"a": 5.1, "b": 8.63, "gamma": 90.0}}}, "ground_state": {"method": "r²SCAN", "program": "dft", "energy_above_hull_meV_per_atom": 9, "magnetic_order": "none"}, "notes_on_the_results": {"notes": ["Relaxing moves H atoms by up to 1.1 Å, so the values are of a face that has rearranged, and may no longer end as it was cut.", "The cut breaks 4.5 Mg–O (2.10 Å) bonds per nm², besides 4.5 H···O (1.68 Å) hydrogen bonds, for the two new faces together.", "Another cut of this face gives 0.43 J/m²."]}, "run_times": {"this_property": ["The learned potential PET-OMat, first guess at the structure, which DFT may not use (26 atoms): 15 s on 4 vCPUs (AMD EPYC).", "The learned potential PET-OMat, screening and relaxations of candidate slabs, 3 runs (at most 128 atoms): from 2.8 min (1 face) to 11 min (13 faces) on 16 vCPUs, summing to 19 min.", "r²SCAN relaxation in a fixed cell, 8 runs (cell with vacuum): from 32 s (52 atoms, 8 k-points, 9 steps) to 1.7 min (156 atoms, 4 k-points, 10 steps) on 16 vCPUs (AMD EPYC), summing to 7.2 min.", "r²SCAN single point, 12 runs: from 12 s (52 atoms, 24 k-points) to 56 s (156 atoms, 6 k-points, cell with vacuum) on 16 vCPUs (AMD EPYC), summing to 4.9 min.", "r²SCAN single point, 4 runs: from 13 s (26 atoms, 36 k-points) to 36 s (52 atoms, 6 k-points, cell with vacuum) on 4 vCPUs (AMD EPYC), summing to 89 s.", "r²SCAN single point with band energies, 4 runs (cell with vacuum): from 60 s (78 atoms, 8 k-points, bands at 22 k-points) to 3.1 min (156 atoms, 6 k-points, bands at 17 k-points) on 16 vCPUs, summing to 6.5 min.", "r²SCAN single point with band energies, 2 runs (26 atoms, bands at 1 k-point): 12 s (20 k-points) and 12 s (24 k-points) on 4 vCPUs (AMD EPYC).", "HSE06 single point, 5 runs: from 15 s (26 atoms, 20 k-points) to 2.9 min (104 atoms, 4 k-points, cell with vacuum) on 16 vCPUs (AMD EPYC), summing to 6.8 min.", "Together these used 12 vCPU-hours.", "These runs were for 4 cuts of its faces together."]}}